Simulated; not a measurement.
{"formula": "MnCr3Se8", "space_group": "R-3m", "property": "Raman spectrum", "method": {"name": "harmonic modes at Γ, from force constants by displacements in r²SCAN+rVV10", "program": "The DFT code, with our own scripts for the modes and their symmetries", "known_error": "In our tests on 8 metals, half of 23 measured Raman lines were met within 2.1%, but three were 13 to 15% off."}, "notes": ["The lines' areas aren't calculated.", "Scattering by magnons is left out.", "The k-points can move a metal's low modes far: in our tests a denser mesh raised one by half in one metal, and made a large imaginary one real in another.", "Wavevectors q are in the reciprocal axes of the conventional cell.", "The remaining notes are on the crystal's structure and ground state.", "Without a U, r²SCAN+rVV10 can turn an insulating sulfide or selenide with moments into a metal, as r²SCAN did GaV₄S₈ in our tests, though most such metals had no gap in HSE06 either.", "r²SCAN+rVV10 can give a metal moments that are too large, or that the real one lacks, and can choose the wrong order."], "caution": "Some of these results are doubtful; see the notes after them.", "values": {"lines_allowed_by_symmetry": 7, "strongest_line_cm-1": null, "strongest_line_percent_of_area": null, "strongest_line_efficiency_1e-9_per_cm_per_sr": null, "total_efficiency_1e-9_per_cm_per_sr": null, "lines": [{"frequency_cm-1": 142, "symmetry": "Eg", "kinetic_energy_and_motion": "Se 100%"}, {"frequency_cm-1": 144, "symmetry": "Eg", "kinetic_energy_and_motion": "Se 100%"}, {"frequency_cm-1": 157, "symmetry": "A1g", "kinetic_energy_and_motion": "Se 100%"}, {"frequency_cm-1": 158, "symmetry": "Eg", "kinetic_energy_and_motion": "Se 100%"}, {"frequency_cm-1": 172, "symmetry": "A1g", "kinetic_energy_and_motion": "Se 100%"}, {"frequency_cm-1": 181, "symmetry": "Eg", "kinetic_energy_and_motion": "Se 100%"}, {"frequency_cm-1": 187, "symmetry": "A1g", "kinetic_energy_and_motion": "Se 100%"}], "optical_modes_by_where_symmetry_allows_them": {"Raman": "3A1g + 4Eg", "infrared": "5A2u + 7Eu", "neither Raman nor infrared": "2A1u + A2g"}}, "structure": {"cell": {"a": 6.996, "c": 17.805}, "sites": [["Mn", "3a", 0, 0, 0], ["Cr", "9e", 0.5, 0, 0], ["Se", "6c", 0, 0, 0.2517], ["Se", "18h", 0.1655, 0.8345, 0.0812]], "relaxed_in": "r²SCAN+rVV10", "starting_structure": "a calculated one from the Alexandria database"}, "ground_state": {"method": "r²SCAN+rVV10", "program": "dft", "energy_above_hull_meV_per_atom": 35, "magnetic_order": "ferromagnetic"}, "notes_on_the_results": {"notes": ["In r²SCAN+rVV10 the crystal has no gap, so any laser would be in resonance.", "Its harmonic spectrum, by frozen waves, has a mode of 53i cm⁻¹ at q = (0, 0, 3/2), so the crystal may distort at 0 K, and all of this is for the undistorted structure. r²SCAN can invent an imaginary mode in a magnetic metal: in our test it gave a stable ferromagnet (hcp Co) a large one, in two programs."]}, "run_times": {"this_property": ["r²SCAN+rVV10 finite-difference Γ-point phonons with their ground state (12 atoms, 7×7×7 k-mesh, spin-polarised): 16 min on 16 vCPUs (Intel Xeon)."]}}